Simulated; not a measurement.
{"formula": "CaRhGa4", "space_group": "Pmma", "property": "Bader charges", "method": {"name": "r²SCAN, with Bader's analysis of the density", "program": "our DFT code", "known_error": "In our tests on over 100 crystals, our DFT code's and VASP's mean charges of an element differed by 0.01 e in the median, and by about 0.3 e at most, in perchlorates, where our DFT code's match a calculation with all the electrons."}, "notes": ["Sites are numbered by element in the order of the structure's list, and are given only where an element's atoms differ by 0.05 e or more.", "A Bader charge is not an oxidation state: in a salt it's usually smaller, and in an alloy it also counts how the atoms share the space.", "Our own script averages the atoms' charges, and gives any maximum of the density on a bond between two like atoms of a non-metal or metalloid to those atoms.", "Electrons between the atoms, as in an electride, count as an atom's unless the density has a maximum there."], "values": {"mean_charges_e": {"Ca": 1.36, "Rh": -1.15, "Ga": -0.05}, "charges_of_unlike_sites_e": {"Ga1": 0.24, "Ga2": -0.15, "Ga3": -0.15}, "mean_basin_volumes_Å3": {"Ca": 13.8, "Rh": 20.1, "Ga": 18.6}}, "structure": {"cell": {"a": 7.861, "b": 3.99, "c": 6.909}, "sites": [["Ca", "2e", 0.25, 0, 0.3833], ["Rh", "2e", 0.25, 0, 0.8093], ["Ga", "2a", 0, 0, 0], ["Ga", "2f", 0.25, 0.5, 0.0584], ["Ga", "4j", 0.0612, 0.5, 0.6888]], "relaxed_in": "r²SCAN", "starting_structure": "a calculated one from the Alexandria database"}, "ground_state": {"method": "r²SCAN", "program": "our DFT code", "energy_above_hull_meV_per_atom": 38, "magnetic_order": "none"}, "run_times": {"this_property": ["Our DFT code, r²SCAN single point with Bader charges (12 atoms, 400 k-points): 56 s on 4 vCPUs (AMD EPYC)."]}}